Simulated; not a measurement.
{"formula": "C13H5F5O2", "space_group": "P2_1", "property": "band gap under pressure", "method": {"name": "r²SCAN+rVV10, from cells of slightly less and more volume with the shape and atoms relaxed, at 0 K", "program": "dft", "known_error": "In our tests of r²SCAN on nine mostly stiff crystals without moments, the gap's dE/d ln V was on average 1.0 eV from the measured one and its dE/dP 7 meV per GPa, though a soft crystal's error per GPa can be many times that."}, "notes": ["Its molecules, chains or layers are only weakly bound to one another, so the modulus, and any slope per GPa, is rough.", "The remaining notes are on the crystal's structure and ground state.", "In a crystal of molecules, the gap in r²SCAN+rVV10 was typically 35 to 45% narrower than by G₀W₀ in our tests."], "caution": "Some of these results are doubtful; see the notes after them.", "structure": {"cell": {"a": 6.526, "b": 4.541, "c": 17.678, "beta": 94.03}, "sites": [["C", "2a", 0.0298, 0.0116, 0.3132], ["C", "2a", 0.0046, 0.7281, 0.6342], ["C", "2a", 0.1536, 0.3132, 0.4177], ["C", "2a", 0.1325, 0.8197, 0.0503], ["C", "2a", 0.2203, 0.8719, 0.3089], ["C", "2a", 0.2417, 0.6517, 0.2511], ["C", "2a", 0.2889, 0, 0.0875], ["C", "2a", 0.3452, 0.1825, 0.4153], ["C", "2a", 0.3755, 0.9648, 0.3625], ["C", "2a", 0.4176, 0.5287, 0.23], ["C", "2a", 0.4216, 0.314, 0.1714], ["C", "2a", 0.4162, 0.6945, 0.8644], ["C", "2a", 0.4981, -0.006, 0.0818], ["H", "2a", 0.0991, 0.589, 0.22], ["H", "2a", 0.1896, 0.6778, 0.0057], ["H", "2a", 0.2558, 0.7468, 0.8531], ["H", "2a", 0.4206, 0.3541, 0.9553], ["H", "2a", 0.4334, 0.0926, 0.7446], ["O", "2a", 0.0476, 0.3099, 0.9342], ["O", "2a", 0.2411, 0.1964, 0.1421], ["F", "2a", 0.1225, 0.5237, 0.4678], ["F", "2a", 0.1256, 0.4409, 0.7367], ["F", "2a", 0.1855, 0.8639, 0.6347], ["F", "2a", 0.4992, 0.2683, 0.4632], ["F", "2a", 0.439, 0.34, 0.6352]], "relaxed_in": "r²SCAN+rVV10", "starting_structure": "a measured one from the Crystallography Open Database"}, "values": {"gap_slope_with_pressure_meV_per_GPa": -69.3, "gap_slope_with_log_volume_eV": 0.89, "least_direct_gap_slope_with_log_volume_eV": 0.89, "hydrostatic_bulk_modulus_GPa": 12.8}, "ground_state": {"method": "r²SCAN+rVV10", "program": "dft", "energy_above_hull_meV_per_atom": 378, "band_gap_eV": 2.22, "magnetic_order": "none"}, "notes_on_the_results": {"notes": ["With 2% less and more volume (steps of 0.02 in ln V), and the shape and atoms relaxed, the pressure changes by +0.28 and −0.23 GPa, which is a bulk modulus of 12.8 GPa. Each 1% of volume changes a by 0.30%, b by 0.28% and c by 0.41%, and the angles too.", "The r²SCAN+rVV10 gap changes by −18 meV when squeezed and by +17 meV when stretched, so dE/d ln V is 0.89 eV and dE/dP is −69.3 meV per GPa.", "The gap stays direct, so the least direct gap has nearly the same slope.", "A slope of under 1 eV in the volume is within the method's error, so even its sign is unsure.", "The remaining notes are on the crystal's structure and ground state.", "The crystal's relaxation moved far from the starting structure.", "Its volume ends 10% smaller than in the measured structure from which it began. The calculation leaves out thermal and zero-point expansion."]}, "run_times": {"this_property": ["r²SCAN+rVV10 relaxation in a fixed cell, 9 runs (50 atoms, 80 k-points): from 26 s (5 steps) to 4.0 min (10 steps) on 16 vCPUs, summing to 17 min.", "r²SCAN+rVV10 single point with band energies, 3 runs (50 atoms, 18 k-points, bands at 37 k-points): 20 to 23 s each on 16 vCPUs (Intel Xeon), summing to 63 s.", "Together these used 4.8 vCPU-hours."]}}